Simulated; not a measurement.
{"material": "amorphous Mg₀.₉Ba₀.₁O₁ on monolayer MoS₂", "family": "amorphous insulators on monolayer channels", "design": {"channel": "MoS2", "host": "Mg", "guest": "Ba", "share": 0.1, "nitrogen": 0}, "what": "one periodic stack of amorphous Mg₀.₉Ba₀.₁O₁ and monolayer MoS₂, with two interfaces", "formula": "Ba7Mg63Mo12H8O74S24", "method": "A stack is periodic, with one perfect trigonal prismatic sheet of 12 formula units between the two faces of a film of the insulator. The film was melted and quenched alone by the learned potential PET-MAD, with every mass set to 25 u, and four hydrogens on each face, which extra anions balance (two H₂O in an oxide). Restraints kept it within 21 Å, the anions apart, and each hydrogen on an anion near its face. That potential, with D3's dispersion, laid the sheet on the film and set the stack's height. Then r²SCAN+rVV10 relaxed its atoms for up to about eight steps at Γ, and r²SCAN at one other k-point lined up the sheet and the film's middle by the potentials at their atoms. The insulator's edges are medians over 6 cells of the glass alone, which PET-MAD quenched and r²SCAN relaxed. They are from PBE0 with 1/ε∞ of exact exchange, in one snapshot of PET-MAD's zero-point and 300 K vibrations. The sheet is cut from the 2H crystal, as r²SCAN+rVV10 relaxes that. Its edges are the free sheet's in HSE06, each moved as spin–orbit coupling moves r²SCAN's. The code is our DFT code, but for the crystal, the spin–orbit shifts and the glass's ε∞, which are VASP's.", "check_against_measurements": {"summary": "This method failed its check, against 20 barriers for holes by photoemission on MoS₂ and WS₂ of one or more layers. A change of insulator was 1.31 eV off (root mean square), where 0.5 was allowed and predicting no change gives 1.28. The values were 1.0 eV off, and the worst, one each of TiO₂ and ZnO, 2.5 eV. Three changes of channel on silica were 0.95 eV off, against 0.57. Six conduction edges by internal photoemission were from 0.4 eV too low to 1.4 eV too high. These figures are from before hydrogen was tethered to the anions in the melt. The channel's gap, which the barrier for electrons subtracts, is unchecked, as are the density, the permittivity and the bonds.", "properties": {}}, "caveats": ["The barriers rest on the dipoles of the film's faces, which the potential and the assumed amount of hydrogen set, and the standard errors leave that out. The potential feels no long-range field, and nothing keeps a film unpolarised. So a stack's barriers are for the film's middle, between faces whose own can differ by 2 eV. An insulator that is grown on a sheet may meet it quite differently, and its screening of the sheet's gap isn't included.", "A stack has a gap if r²SCAN gives it over 0.3 eV at its one k-point. The others are averaged in, and the mean is unsound if they are the majority.", "By our own rule, a cell is partly crystallised if its cations' strongest Bragg peak is over half a perfect crystal's. Glassy ones have 0.15 to 0.4 of it, and some lie between.", "The hybrid's gaps of these glasses can miss those of real films by about 2 eV either way. Silica's is 9.9 eV against a measured 8.9 (Afanas'ev and Stesmans, 2000).", "The quick quench leaves defects in some films, such as molecules of water, or silicon with under four anions."], "this_stack": {"electron_barrier_ev": 3.423, "hole_barrier_ev": 0.01, "r2scan_gap_at_one_k_point_ev": 0.63}, "mean_of_all_stacks": {"electron_barrier_ev": 3.234, "hole_barrier_ev": 0.196, "percent_with_a_gap": 68.75}, "partly_crystallised": false, "strongest_bragg_peak_of_the_cations": 0.181, "closest_pair_across_without_hydrogen": {"atoms": "S–Mg", "angstrom": 2.48}, "hydrogens_on_no_anion": 0, "oxygens_with_two_or_more_hydrogens": 0, "quench_ps": 15.0, "structure_from_learned_potential": {"lattice_angstrom": [[11.0, 0.0, 0.0], [-5.5, 9.526, 0.0], [0.0, 0.0, 26.166]], "sites_fractional": [["Mo", 0.1484, 0.6454, 0.064], ["S", 0.8158, 0.3129, 0.0042], ["S", 0.8174, 0.3141, 0.1232], ["Mo", 0.3128, 0.9765, 0.0649], ["S", 0.9823, 0.646, 0.0046], ["S", 0.9817, 0.6449, 0.1235], ["Mo", 0.1489, 0.1464, 0.064], ["S", 0.8165, 0.8128, 0.0046], ["S", 0.8157, 0.8143, 0.123], ["Mo", 0.3149, 0.48, 0.0641], ["S", 0.9836, 0.1469, 0.0039], ["S", 0.9817, 0.1468, 0.1226], ["Mo", 0.4821, 0.8137, 0.0633], ["S", 0.1496, 0.4799, 0.0044], ["S", 0.1485, 0.4793, 0.1231], ["Mo", 0.4819, 0.315, 0.0651], ["S", 0.1467, 0.9767, 0.0056], ["S", 0.1477, 0.9792, 0.1241], ["Mo", 0.6493, 0.6462, 0.0639], ["S", 0.3158, 0.3138, 0.0052], ["S", 0.3148, 0.3148, 0.1241], ["Mo", 0.8168, 0.9804, 0.0631], ["S", 0.4821, 0.6459, 0.0043], ["S", 0.482, 0.6481, 0.1227], ["Mo", 0.6524, 0.1473, 0.0643], ["S", 0.3142, 0.8129, 0.0045], ["S", 0.3147, 0.8113, 0.1236], ["Mo", 0.8165, 0.4791, 0.0637], ["S", 0.4821, 0.1465, 0.0084], ["S", 0.4826, 0.1455, 0.1238], ["Mo", 0.9815, 0.8112, 0.0646], ["S", 0.6485, 0.4784, 0.0047], ["S", 0.6514, 0.4798, 0.1232], ["Mo", 0.9825, 0.3134, 0.0634], ["S", 0.6503, 0.9814, 0.0043], ["S", 0.6517, 0.9806, 0.1222], ["Mg", 0.3541, 0.2867, 0.7303], ["Mg", 0.4358, 0.6415, 0.4388], ["O", 0.3743, 0.1203, 0.5749], ["O", 0.6041, 0.5989, 0.2185], ["Mg", 0.8393, 0.1666, 0.3936], ["O", 0.3089, 0.0002, 0.3171], ["O", 0.158, 0.1417, 0.3653], ["O", 0.2067, 0.6789, 0.591], ["Mg", 0.0145, 0.4286, 0.3524], ["O", 0.6583, 0.3732, 0.7748], ["O", 0.6, 0.4968, 0.5965], ["O", 0.4259, 0.1967, 0.6862], ["O", 0.5872, 0.7152, 0.3144], ["Mg", 0.8135, 0.5198, 0.5156], ["O", 0.2407, 0.5289, 0.7644], ["O", 0.7457, 0.0395, 0.5871], ["Mg", 0.3418, 0.6683, 0.5425], ["Mg", 0.0636, 0.4747, 0.5911], ["O", 0.8484, 0.0037, 0.7682], ["Mg", 0.5101, 0.3307, 0.8226], ["O", 0.1315, 0.8698, 0.6358], ["Mg", 0.0713, 0.0788, 0.766], ["O", 0.8439, 0.0453, 0.3403], ["Mg", 0.198, 0.3316, 0.3859], ["Mg", 0.9963, 0.7844, 0.693], ["Mg", 0.7523, 0.3237, 0.4401], ["O", 0.0484, 0.6243, 0.3436], ["O", 0.3582, 0.7161, 0.8777], ["Mg", 0.729, 0.7797, 0.4419], ["O", 0.7354, 0.4103, 0.6768], ["O", 0.7349, 0.1416, 0.4588], ["O", 0.3044, 0.826, 0.7358], ["Mg", 0.6265, 0.1509, 0.8533], ["O", 0.6946, 0.9271, 0.8784], ["O", 0.327, 0.1725, 0.7941], ["Ba", 0.7946, 0.1747, 0.2581], ["O", 0.1628, 0.8518, 0.5206], ["O", 0.591, 0.8346, 0.4196], ["Mg", 0.5149, 0.7098, 0.2428], ["Mg", 0.6397, 0.8965, 0.3482], ["Mg", 0.1551, 0.6692, 0.8648], ["O", 0.8533, 0.7087, 0.5381], ["O", 0.0274, 0.359, 0.6512], ["Mg", 0.0173, 0.3211, 0.8231], ["Mg", 0.5561, 0.8804, 0.5986], ["Mg", 0.3257, 0.9134, 0.5652], ["Ba", 0.3752, 0.165, 0.4755], ["Mg", 0.78, 0.551, 0.6252], ["Mg", 0.2327, 0.8033, 0.4579], ["O", 0.2032, 0.4537, 0.3294], ["Mg", 0.1745, 0.5837, 0.2768], ["O", 0.1389, 0.4716, 0.8705], ["Mg", 0.6055, 0.2449, 0.7168], ["Mg", 0.0899, 0.4712, 0.4705], ["O", 0.1207, 0.3995, 0.5352], ["O", 0.9189, 0.94, 0.4572], ["O", 0.689, 0.1283, 0.6976], ["O", 0.0035, 0.6025, 0.8143], ["O", 0.0664, 0.1766, 0.8307], ["O", 0.9617, 0.8582, 0.3245], ["Mg", 0.5106, 0.9381, 0.7128], ["O", 0.4656, 0.8805, 0.5328], ["Mg", 0.3161, 0.0382, 0.6458], ["O", 0.321, 0.5725, 0.2419], ["O", 0.6361, 0.3775, 0.4812], ["Ba", 0.6436, 0.2116, 0.5984], ["Mg", 0.3419, 0.5557, 0.8333], ["Mg", 0.9967, 0.8335, 0.4888], ["Ba", 0.666, 0.6526, 0.874], ["O", 0.5922, 0.2955, 0.8803], ["O", 0.2557, 0.1322, 0.9105], ["Mg", 0.7056, 0.805, 0.757], ["O", 0.1581, 0.2208, 0.7118], ["O", 0.4002, 0.4669, 0.4017], ["O", 0.98, 0.4198, 0.2712], ["O", 0.4823, 0.4947, 0.7064], ["O", 0.3909, 0.3637, 0.2881], ["O", 0.0842, 0.824, 0.4204], ["Mg", 0.1397, 0.6394, 0.7566], ["O", 0.7374, 0.5168, 0.2973], ["O", 0.9024, 0.5103, 0.5811], ["O", 0.9464, 0.3472, 0.754], ["Ba", 0.8845, 0.0728, 0.6637], ["O", 0.5806, 0.0269, 0.3288], ["O", 0.4128, 0.4309, 0.846], ["Mg", 0.6916, 0.5332, 0.7281], ["Mg", 0.914, 0.4229, 0.6884], ["O", 0.0703, 0.1757, 0.2491], ["Mg", 0.6406, 0.6445, 0.5477], ["Mg", 0.9239, 0.559, 0.2802], ["O", 0.9335, 0.866, 0.8661], ["O", 0.5746, 0.6232, 0.4801], ["Mg", 0.9372, 0.6305, 0.4021], ["O", 0.8093, 0.3219, 0.3675], ["Mg", 0.838, 0.4147, 0.8049], ["O", 0.0403, 0.6268, 0.6943], ["Mg", 0.2298, 0.7628, 0.661], ["Mg", 0.4538, 0.0475, 0.3727], ["O", 0.2032, 0.863, 0.8515], ["O", 0.9303, 0.5095, 0.4601], ["Mg", 0.2729, 0.9632, 0.7817], ["O", 0.5785, 0.7963, 0.697], ["Ba", 0.9252, 0.138, 0.5143], ["Mg", 0.7586, 0.6926, 0.3266], ["O", 0.5053, 0.6814, 0.589], ["O", 0.0335, 0.3214, 0.4173], ["Mg", 0.1191, 0.9479, 0.8927], ["Mg", 0.4174, 0.5292, 0.3292], ["Mg", 0.5593, 0.9585, 0.4672], ["O", 0.4244, 0.9318, 0.638], ["O", 0.7928, 0.7, 0.6726], ["Mg", 0.3421, 0.1965, 0.3304], ["O", 0.7684, 0.6765, 0.7833], ["O", 0.577, 0.2376, 0.2623], ["O", 0.0765, 0.9044, 0.7544], ["Mg", 0.5936, 0.6506, 0.6521], ["O", 0.8202, 0.2396, 0.8374], ["Mg", 0.4365, 0.156, 0.9162], ["Mg", 0.1175, 0.3712, 0.7172], ["Mg", 0.2282, 0.374, 0.2612], ["Mg", 0.0064, 0.0522, 0.3098], ["O", 0.4028, 0.9752, 0.4393], ["O", 0.7593, 0.6415, 0.4002], ["Mg", 0.5683, 0.417, 0.2517], ["O", 0.5022, 0.2504, 0.38], ["O", 0.5275, 0.718, 0.8019], ["O", 0.5635, 0.0277, 0.7897], ["O", 0.5163, 0.9001, 0.2316], ["O", 0.1094, 0.724, 0.2536], ["Mg", 0.2541, 0.2405, 0.8539], ["O", 0.4651, 0.9993, 0.8925], ["Mg", 0.8835, 0.0089, 0.8459], ["Mg", 0.9648, 0.7655, 0.8082], ["Mg", 0.581, 0.4832, 0.4308], ["O", 0.2739, 0.6458, 0.4678], ["Mg", 0.5171, 0.8711, 0.8374], ["Mg", 0.7694, 0.1367, 0.7676], ["Mg", 0.0472, 0.7269, 0.5771], ["Mg", 0.6589, 0.3252, 0.3305], ["Mg", 0.4332, 0.6317, 0.7372], ["Mg", 0.467, 0.0302, 0.2721], ["Mg", 0.0231, 0.9522, 0.3949], ["Mg", 0.127, 0.8274, 0.3231], ["Ba", 0.3536, 0.3427, 0.6091], ["H", 0.6847, 0.6424, 0.1967], ["H", 0.0749, 0.1357, 0.2171], ["H", 0.13, 0.7634, 0.2198], ["H", 0.4877, 0.8925, 0.1964], ["H", 0.3796, 0.7392, 0.9132], ["H", 0.1405, 0.4426, 0.9051], ["H", 0.692, 0.9554, 0.913], ["H", 0.3686, 0.9423, 0.8782]]}, "structure_after_r2scan": {"lattice_angstrom": [[11.0, 0.0, 0.0], [-5.5, 9.526, 0.0], [0.0, 0.0, 26.166]], "sites_fractional": [["Mo", 0.1179, 0.6122, 0.0658], ["S", 0.7848, 0.2792, 0.0055], ["S", 0.7866, 0.2807, 0.1256], ["Mo", 0.2837, 0.9452, 0.0662], ["S", 0.9516, 0.6121, 0.0055], ["S", 0.9507, 0.6124, 0.1252], ["Mo", 0.1196, 0.1142, 0.0655], ["S", 0.7857, 0.7792, 0.0049], ["S", 0.7855, 0.7805, 0.1243], ["Mo", 0.2853, 0.4478, 0.0664], ["S", 0.9541, 0.1146, 0.0051], ["S", 0.9508, 0.1126, 0.1245], ["Mo", 0.4525, 0.7804, 0.0651], ["S", 0.1194, 0.4469, 0.006], ["S", 0.1182, 0.4466, 0.126], ["Mo", 0.4512, 0.2816, 0.067], ["S", 0.1186, 0.9464, 0.006], ["S", 0.1171, 0.9458, 0.1256], ["Mo", 0.6183, 0.6135, 0.0651], ["S", 0.2858, 0.2817, 0.0066], ["S", 0.2841, 0.2811, 0.1266], ["Mo", 0.7862, 0.9466, 0.0643], ["S", 0.4511, 0.613, 0.0053], ["S", 0.4529, 0.6148, 0.1248], ["Mo", 0.6205, 0.1137, 0.0663], ["S", 0.2842, 0.7796, 0.0059], ["S", 0.2848, 0.7781, 0.1252], ["Mo", 0.7845, 0.4454, 0.0653], ["S", 0.4521, 0.1143, 0.0095], ["S", 0.4518, 0.1125, 0.1264], ["Mo", 0.9518, 0.7792, 0.0652], ["S", 0.6171, 0.4453, 0.0058], ["S", 0.6199, 0.4483, 0.1253], ["Mo", 0.9523, 0.2805, 0.0652], ["S", 0.619, 0.948, 0.0056], ["S", 0.6219, 0.9465, 0.1247], ["Mg", 0.3634, 0.2911, 0.7324], ["Mg", 0.4402, 0.6502, 0.4379], ["O", 0.3844, 0.1311, 0.5759], ["O", 0.6026, 0.605, 0.213], ["Mg", 0.8478, 0.1786, 0.3907], ["O", 0.3103, 0.011, 0.315], ["O", 0.1596, 0.1533, 0.3626], ["O", 0.2157, 0.6847, 0.5895], ["Mg", 0.0222, 0.4427, 0.3494], ["O", 0.6684, 0.3779, 0.7776], ["O", 0.6127, 0.5084, 0.5979], ["O", 0.4355, 0.2011, 0.6886], ["O", 0.5895, 0.7215, 0.3099], ["Mg", 0.8204, 0.5246, 0.5154], ["O", 0.2533, 0.5374, 0.7653], ["O", 0.7547, 0.0531, 0.5871], ["Mg", 0.3532, 0.6794, 0.5413], ["Mg", 0.0726, 0.48, 0.5897], ["O", 0.8577, 0.0087, 0.7706], ["Mg", 0.521, 0.3401, 0.8251], ["O", 0.1431, 0.8757, 0.6354], ["Mg", 0.0787, 0.0849, 0.7671], ["O", 0.8448, 0.0559, 0.3364], ["Mg", 0.2032, 0.3436, 0.3836], ["Mg", 0.0097, 0.7937, 0.6935], ["Mg", 0.7556, 0.3327, 0.4365], ["O", 0.0469, 0.6335, 0.3419], ["O", 0.3724, 0.728, 0.8772], ["Mg", 0.734, 0.7891, 0.441], ["O", 0.7462, 0.4175, 0.6787], ["O", 0.7399, 0.1507, 0.4546], ["O", 0.3172, 0.835, 0.736], ["Mg", 0.6373, 0.1629, 0.8545], ["O", 0.7045, 0.9289, 0.8805], ["O", 0.3391, 0.1804, 0.798], ["Ba", 0.7971, 0.185, 0.2584], ["O", 0.1717, 0.8637, 0.5199], ["O", 0.5954, 0.8413, 0.4165], ["Mg", 0.5062, 0.7076, 0.2402], ["Mg", 0.641, 0.9038, 0.3453], ["Mg", 0.17, 0.6791, 0.8642], ["O", 0.8608, 0.7149, 0.5359], ["O", 0.0408, 0.3682, 0.6512], ["Mg", 0.028, 0.3264, 0.8243], ["Mg", 0.5666, 0.8917, 0.5961], ["Mg", 0.3349, 0.9234, 0.5647], ["Ba", 0.3837, 0.175, 0.4773], ["Mg", 0.7911, 0.5589, 0.627], ["Mg", 0.2401, 0.8146, 0.4568], ["O", 0.2171, 0.4721, 0.3242], ["Mg", 0.179, 0.5906, 0.2684], ["O", 0.1515, 0.481, 0.8708], ["Mg", 0.616, 0.2514, 0.7187], ["Mg", 0.095, 0.4798, 0.4688], ["O", 0.1216, 0.4008, 0.5325], ["O", 0.9236, 0.9491, 0.4554], ["O", 0.6986, 0.1345, 0.6993], ["O", 0.0181, 0.6118, 0.8145], ["O", 0.0753, 0.1804, 0.8337], ["O", 0.9648, 0.8678, 0.323], ["Mg", 0.521, 0.9443, 0.7115], ["O", 0.4742, 0.8908, 0.5307], ["Mg", 0.3265, 0.0454, 0.6464], ["O", 0.3118, 0.5678, 0.227], ["O", 0.6416, 0.386, 0.4798], ["Ba", 0.6518, 0.2222, 0.6003], ["Mg", 0.3542, 0.5634, 0.8341], ["Mg", 0.0042, 0.8448, 0.4883], ["Ba", 0.6757, 0.6571, 0.8739], ["O", 0.5999, 0.3046, 0.8845], ["O", 0.2604, 0.1356, 0.9157], ["Mg", 0.7213, 0.8096, 0.756], ["O", 0.1689, 0.2281, 0.7139], ["O", 0.4044, 0.474, 0.4013], ["O", 0.9841, 0.4308, 0.2672], ["O", 0.4935, 0.5002, 0.708], ["O", 0.3957, 0.3727, 0.2859], ["O", 0.0893, 0.8336, 0.4192], ["Mg", 0.1544, 0.6494, 0.7563], ["O", 0.7395, 0.5298, 0.2916], ["O", 0.9098, 0.5164, 0.5812], ["O", 0.9579, 0.353, 0.7546], ["Ba", 0.8912, 0.083, 0.6637], ["O", 0.58, 0.032, 0.3243], ["O", 0.4211, 0.4368, 0.8511], ["Mg", 0.7014, 0.5383, 0.7292], ["Mg", 0.9266, 0.4314, 0.6884], ["O", 0.0737, 0.1838, 0.247], ["Mg", 0.6494, 0.6518, 0.5471], ["Mg", 0.9278, 0.5692, 0.2789], ["O", 0.9422, 0.8685, 0.8685], ["O", 0.5797, 0.6337, 0.4798], ["Mg", 0.9416, 0.6405, 0.402], ["O", 0.8131, 0.3304, 0.3625], ["Mg", 0.8536, 0.4241, 0.804], ["O", 0.0525, 0.6344, 0.6947], ["Mg", 0.2412, 0.7684, 0.6599], ["Mg", 0.4591, 0.0578, 0.3704], ["O", 0.2174, 0.8728, 0.8533], ["O", 0.9339, 0.5157, 0.4582], ["Mg", 0.287, 0.972, 0.7825], ["O", 0.5911, 0.8035, 0.6984], ["Ba", 0.9251, 0.1466, 0.5126], ["Mg", 0.764, 0.7027, 0.3259], ["O", 0.5179, 0.6934, 0.5888], ["O", 0.0399, 0.3364, 0.4126], ["Mg", 0.1287, 0.9532, 0.8931], ["Mg", 0.4287, 0.5354, 0.3302], ["Mg", 0.5647, 0.9673, 0.4642], ["O", 0.4347, 0.9393, 0.6373], ["O", 0.8043, 0.7081, 0.6751], ["Mg", 0.3435, 0.2051, 0.3296], ["O", 0.7797, 0.68, 0.7851], ["O", 0.5807, 0.246, 0.2576], ["O", 0.0879, 0.912, 0.7561], ["Mg", 0.6068, 0.6617, 0.6521], ["O", 0.8314, 0.2494, 0.8394], ["Mg", 0.4424, 0.1605, 0.9174], ["Mg", 0.1303, 0.3798, 0.7175], ["Mg", 0.2333, 0.3803, 0.2584], ["Mg", 0.0085, 0.0611, 0.3082], ["O", 0.409, 0.986, 0.4372], ["O", 0.7616, 0.6491, 0.3984], ["Mg", 0.5686, 0.4222, 0.248], ["O", 0.5071, 0.2601, 0.3767], ["O", 0.5416, 0.7215, 0.8026], ["O", 0.5734, 0.0369, 0.7923], ["O", 0.4817, 0.8835, 0.2303], ["O", 0.1138, 0.7337, 0.2512], ["Mg", 0.2625, 0.2461, 0.8571], ["O", 0.4822, 0.0097, 0.8978], ["Mg", 0.8926, 0.0118, 0.8476], ["Mg", 0.9756, 0.7714, 0.8089], ["Mg", 0.5862, 0.493, 0.4313], ["O", 0.279, 0.6553, 0.4666], ["Mg", 0.5341, 0.8774, 0.8358], ["Mg", 0.7788, 0.142, 0.7692], ["Mg", 0.0569, 0.7341, 0.5759], ["Mg", 0.6617, 0.3368, 0.3273], ["Mg", 0.4456, 0.6385, 0.7376], ["Mg", 0.4645, 0.037, 0.2692], ["Mg", 0.0311, 0.9637, 0.3939], ["Mg", 0.1304, 0.8363, 0.3225], ["Ba", 0.3666, 0.3522, 0.6122], ["H", 0.7034, 0.6587, 0.2161], ["H", 0.0796, 0.1419, 0.2155], ["H", 0.1329, 0.7812, 0.2189], ["H", 0.413, 0.8436, 0.2032], ["H", 0.399, 0.7665, 0.9111], ["H", 0.1552, 0.4523, 0.9052], ["H", 0.6971, 0.9659, 0.9129], ["H", 0.3883, 0.9505, 0.8822]]}, "definitions": "The barrier for holes is the channel's valence edge less the insulator's, and that for electrons is the insulator's conduction edge less the channel's. By our own rule, the glass's valence edge passes over one filled level for every 20 anions, which in oxides usually puts it 0.2 to 0.7 eV under the highest, and with nitrogen can put it further. Its conduction edge passes over up to as many empty levels that are spread over fewer than ten atoms.", "run_times": ["r²SCAN and HSE06 on the channel in our DFT code, 2 runs (3 to 12 atoms): 8 to 30 s each on 16 vCPUs (AMD EPYC, Intel Xeon).", "melt, quench and vibrations of the glass with PET-MAD, 6 runs (126 atoms): 1,960 to 3,613 s each on 4 vCPUs (AMD EPYC).", "r²SCAN relaxation of the glass in our DFT code, 6 runs (126 atoms): 153 to 312 s each on 16 vCPUs (AMD EPYC, Intel Xeon).", "levels of the glass in our DFT code, once with HSE06 and twice with dielectric-dependent PBE0, 6 runs (126 atoms): 444 to 692 s each on 16 vCPUs (AMD EPYC).", "melt and quench of the film with PET-MAD, 16 runs (152 atoms): 1,281 to 3,345 s each on 4 vCPUs (AMD EPYC, Intel Xeon).", "relaxation of the sheet on the film with PET-MAD and D3, 16 runs (188 atoms): 494 to 800 s each on 4 vCPUs (AMD EPYC).", "r²SCAN+rVV10 relaxation of the stack in our DFT code, 16 runs (188 atoms): 93 to 398 s each on 16 vCPUs (AMD EPYC, Intel Xeon)."]}